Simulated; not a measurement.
{"formula": "SrSi(BO3)2", "space_group": "R-3", "property": "refractive index and optical absorption", "method": {"name": "r²SCAN by independent particles, moved to HSE06's gap, without excitons, local fields, phonons or spin–orbit coupling", "program": "dft", "known_error": "In our tests on 54 crystals with direct gaps over 1.2 eV, it missed the refractive index measured below the gap by 3% on average, while Abbe numbers were about a quarter too high, and absorption near the edge was often only half the measured."}, "notes": ["The onsets share the error of HSE06's gap. In our tests on 19 crystals other than halides to which it gave over 6 eV, HSE06 missed the measured gap, mostly an edge of absorption, by 0.65 eV on average, and was usually too narrow.", "Coordinates of k are in the reciprocal axes of the conventional cell.", "The remaining notes are on the crystal's structure and ground state.", "The gap in r²SCAN is typically 20 to 30% too narrow, by our tests."], "values": {"refractive_index_at_long_wavelengths": 1.69, "electronic_permittivity": 2.84, "refractive_index_at_589_nm": 1.7, "refractive_index_at_589_nm_by_polarisation": {"across c": 1.72, "along c": 1.66}, "birefringence_at_long_wavelengths": 0.053, "birefringence_at_589_nm": 0.055, "abbe_number": 79, "onset_of_direct_absorption_at_1_per_μm_eV": 7.88, "onset_above_band_gap_eV": 0.37, "onset_of_direct_absorption_at_10_per_μm_eV": 8.17, "direct_absorption_at_589_nm_per_μm": 0, "efficiency_of_an_ideal_solar_cell_0.5_μm_thick_by_direct_absorption_percent": 0.0}, "structure": {"cell": {"a": 4.688, "c": 16.048}, "sites": [["Sr", "3a", 0, 0, 0], ["Si", "3b", 0, 0, 0.5], ["B", "6c", 0, 0, 0.2268], ["O", "18f", 0.01, 0.4205, 0.8984]], "relaxed_in": "r²SCAN", "starting_structure": "a calculated one from the Open Quantum Materials Database"}, "ground_state": {"method": "r²SCAN", "program": "dft", "energy_above_hull_meV_per_atom": 85, "magnetic_order": "none"}, "notes_on_the_results": {"notes": ["Every transition is moved up by 1.10 eV, which makes the least direct gap 7.69 eV, as in HSE06. The band gap in HSE06 is 7.51 eV, and without phonons nothing is absorbed between the two.", "The transition across r²SCAN's least direct gap, at the zone-boundary point k = (0, 0, 1.5), is forbidden or nearly so: its Kane energy 2|p|²/m is under 0.01 eV. The first transition at that point whose mean Kane energy is 1 eV or more lies 1.90 eV higher.", "Some polarisation reaches 1 per μm at 7.82 eV, and at 8.01 eV all of them do, a spread of 0.19 eV. By axis, it is first reached at 7.82 eV across c and 8.01 eV along c.", "Up to 15 eV, the mean ε₂, smoothed by 0.1 eV, has a peak of 3.0 at 10.3 eV."]}, "run_times": {"this_property": ["HSE06 single point with band energies (10 atoms, 4×4×4 k-mesh, bands at 1 k-point): 11 s on 16 vCPUs (AMD EPYC).", "r²SCAN single point with independent-particle optics (10 atoms, 196 k-points, 62 bands, k·p interpolation between the k-points): 26 s on 4 vCPUs (AMD EPYC).", "r²SCAN single point with independent-particle optics (10 atoms, 196 k-points, 1 k-point for the optics, 25 empty bands): 8 s on 4 vCPUs (AMD EPYC).", "Together these used 5.2 vCPU-minutes."]}}